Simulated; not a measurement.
{"formula": "NaIrCl4", "space_group": "C2/m", "property": "Mössbauer parameters", "of": {"nucleus": "193Ir"}, "method": {"name": "r²SCAN+rVV10", "program": "dft", "known_error": "These runs use's own PAW data, which differ from the ground state's."}, "notes": ["Spin–orbit coupling is left out, which can move the gradients at and beside Ir. In our tests it moved some heavy elements' by next to nothing, and Bi's in Bi₂Se₃ by over half.", "The remaining notes are on the crystal's structure and ground state.", "In our tests on compounds of Rh, Ir, Pd, Pt or Au with oxygen or a halogen, the gap in r²SCAN+rVV10 was typically 30 to 50% narrower than HSE06's, which may itself be too wide."], "structure": {"cell": {"a": 11.065, "b": 3.595, "c": 6.85, "beta": 103.01}, "sites": [["Na", "2a", 0, 0, 0], ["Ir", "2d", 0, 0.5, 0.5], ["Cl", "4i", 0.1179, 0, 0.4157], ["Cl", "4i", 0.3734, 0, 0.1728]], "relaxed_in": "r²SCAN+rVV10", "starting_structure": "a calculated one from the Alexandria database"}, "values": {"sites": {"Ir": {"isomer_shift_mm_per_s": -1.82, "quadrupole_splitting_mm_per_s": -3.45, "Vzz_1e21_V_per_m2": -22.2, "asymmetry": 0.23, "Vzz_axis": "towards a neighbouring Cl"}}}, "ground_state": {"method": "r²SCAN+rVV10", "program": "dft", "energy_above_hull_meV_per_atom": 48, "magnetic_order": "none"}, "notes_on_the_results": {"notes": ["The parameters are for atoms at rest. Velocities are for the γ ray of 73 keV. The splitting has the sign of eQVzz, for the ground level's tabulated quadrupole moment Q of +751 mb (Stone, IAEA, INDC(NDS)-0833, 2021).", "By Löwdin's projections in the DFT code, Ir's d orbitals hold 7.66 electrons, and dxy + dx²−y² − (dxz + dyz)/2 − dz² is −0.13, with z along the axis of Vzz. These counts move charge from anions to cations, so they compare only between sites with like neighbours, and to about 0.03 electron. A positive imbalance makes Vzz more positive, but uneven p orbitals, which aren't counted, often outweigh it.", "The isomer shift is against Ir metal, from the density at the nucleus by a straight line that is fitted to the measured shifts of 7 sites. So few sites make the known error itself unsure, and five of them are complex ions, which we calculated in salts of our own choice."]}, "run_times": {"this_property": ["r²SCAN+rVV10 single point with electric field gradients (6 atoms, 384 k-points): 18 s on 4 vCPUs (Intel Xeon).", "r²SCAN+rVV10 single point (6 atoms, 384 k-points): 12 s on 4 vCPUs (AMD EPYC).", "Together these used 2.0 vCPU-minutes."]}}